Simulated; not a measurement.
{"material": "rock-salt MgO with 8 Sr for Mg in 16 formula units, with its cations in a quasi-random order, stress-free", "wanted": "its permittivity, soft modes and gap, as a capacitor's dielectric", "series": ["rock-salt MgO with 8 M for Mg in 16 formula units, with its cations in a quasi-random order, stress-free: M changes", "rock-salt MgO with n times 1 Sr for Mg, with its cations in a quasi-random order, stress-free: the share changes", "rock-salt MO with 8 Sr for M in 16 formula units, with its cations in a quasi-random order, stress-free: M changes"], "method": "Plane-wave PAW DFT in VASP 6.6.1 (a patched build, r10), at 0 K and without spin, in a neutral periodic cell, Mg₈Sr₈O₁₆. It has a cutoff of 600 eV, mostly the GW potentials, a correction for Pulay stress, and 16 k-points, moved a quarter of a step off Γ. Its cations' order is the one in that cell whose pair correlations are nearest to a random alloy's. The learned potential PET-MAD searched for distortions from 34 shaken starts, and PBEsol relaxed its lowest minimum. As the cell repeats, its added Sr atoms form an endless network of sites under 4 Å apart. Each functional relaxed the atoms and the lattice itself, and went on downhill wherever a vibration at Γ was unstable, alone or with a strain, whose stiffness was taken from the learned potential. So only distortions with this cell's period were tried. PBEsol then relaxed the cell again from the lowest minimum of at least eight more searches, each four times as long as the first and from another seed. None ended in another form of this phase that was clearly lower. Lower forms may remain. Force constants are by central differences: along all 93 directions in PBEsol, and along the soft and polar ones (18 in r²SCAN+rVV10 and 23 in the LDA) in the others, with PBEsol's between the rest. Optical permittivities and Born charges are by perturbation theory, which VASP doesn't have for meta-GGAs. So each permittivity that is labelled r²SCAN+rVV10 has that functional's structure and forces, but PBEsol's optical part and Born charges on that structure. For fields of 1 MV/cm, the atoms are relaxed at fixed strain under the field's forces on their zero-field Born charges, with the symmetry that the field leaves. Gaps are on a finer mesh through Γ. A hybrid's is for the r²SCAN+rVV10 structure, as PBEsol's gap there plus the hybrid's change from it on a coarse mesh. The dielectric-dependent hybrid is PBE0 with its share of exact exchange set to 1 over PBEsol's mean optical permittivity there.", "definitions": "Permittivities are relative and at fixed strain, for one domain with classical ions at 0 K, and have no part from moving walls, hopping defects or carriers. a, b and c are the conventional axes of the ideal rock-salt structure, as this cell deforms them. Where it shears them, values along a, b and c are along the three perpendicular directions that lie nearest to them. A mean is a third of the trace. A numerical range is for every force constant being 0.1 eV/Å² stiffer or softer, and a permittivity is given as over a value where a direction that carries a dipole is too flat to resolve. The permittivity between two fields is the change in electric displacement over the change in field, each applied to the relaxed cell. An axis's soft mode is the lowest transverse vibration that gives at least a tenth of the ions' permittivity along it, or else the one that gives most. Where several give about a tenth, a slight change in the forces can change which that is. A negative frequency is an imaginary one. A polar distortion is one that allows a polarisation which the ions on their ideal sites wouldn't, and may be only a dopant's off-centring. Shifts are from the nearest ideal sites, less the anions' mean shift. Their polarisation has no part from the electrons, and includes that of the atoms that move around a dopant or vacancy, which isn't ferroelectricity. Space groups hold within 0.012 Å, and coordinations are Hoppe's effective ones. A cell's framework is the bonds of the cations on Mg's sites, up to 1.3 times each one's mean length. The cell counts as its phase while it keeps most of the ideal framework's bonds, gains few others, and keeps roughly its shape, so it may be tilted, distorted, or rebuilt around a dopant.", "known_errors": ["Against measurements, where the first method is judged by marks that were set beforehand. In these checks alone, a cell with any polar distortion counts as having a 1/ε of 0, since none of the measured crystals is ferroelectric.", "1/ε of rock-salt oxides at room temperature, in r²SCAN+rVV10, PBEsol and the LDA: 4 values are off by a mean 20%, 32% and 29%, or with signs −18%, −32% and −27% (mark 20%). That passes.", "1/ε between undoped oxides or their axes, in r²SCAN+rVV10, PBEsol and the LDA: 20 changes are off by 23%, 24% and 26% of their mean size (mark 50%); the sign is right in 20, 20 and 20 of 20 (mark 80%). That passes. Scored again afterwards, with each polar cell's own permittivity: 20 changes are off by 24%, 26% and 26% of their mean size; the sign is right in 20, 19 and 20 of 20.", "1/ε with doping or alloying, in rutile, perovskites and MgO, where Al in rutile has only a sign, in r²SCAN+rVV10, PBEsol and the LDA: 7 changes are off by 132%, 122% and 136% of their mean size (mark 50%); the sign is right in 8, 5 and 7 of 10 (mark 80%). That misses. Scored again afterwards, with each polar cell's own permittivity: 7 changes are off by 62%, 72% and 63% of their mean size; the sign is right in 8, 6 and 7 of 10.", "The permittivity in a field has no check against measurements for such oxides.", "Undoped oxides' soft modes at room temperature, in r²SCAN+rVV10, PBEsol and the LDA: 11 values are off by a mean 17%, 27% and 15%, or with signs −14%, −27% and −9% (mark 15%). That misses.", "Undoped oxides' lattice constants at room temperature, in r²SCAN+rVV10, PBEsol and the LDA: 12 values are off by a mean 0.2%, 0.3% and 1.2%, or with signs −0.2%, −0.3% and −1.2% (mark 0.5%). That passes.", "Undoped oxides' optical permittivity, which for the first method is PBEsol's on its structure, in r²SCAN+rVV10, PBEsol and the LDA: 7 values are off by a mean 15%, 16% and 15%, or with signs 15%, 16% and 15% (mark 10%). That misses.", "Undoped oxides' gaps, mostly optical ones, in HSE06, the dielectric-dependent hybrid, r²SCAN+rVV10, PBEsol and the LDA: 18 values are off by a mean 8%, 6%, 29%, 42% and 40%, or with signs −2.6%, 3.0%, −29%, −42% and −40% (mark 10%); 11 changes are off by 38%, 20%, 38%, 48% and 43% of their mean size (mark 50%); the sign is right in 10, 11, 10, 9 and 10 of 11 (mark 80%). That passes.", "Measured films of about Mg₁₃Be₃O₁₆ have a permittivity of 18 (Lee and others), nearly twice MgO's, which this method misses: r²SCAN+rVV10 gives about 9.6, against MgO's 9.5.", "A finer k-mesh moved a soft mode's force constant by up to 0.1 eV/Å² in rutile, anatase and SrTiO₃, which is about 3% of a permittivity of 100, and 30% of one of 1,000. Equivalent axes can differ by as much. Four cases were repeated whole on finer meshes, which moved their gaps by under 1%.", "In the first 63 repeats in Quantum ESPRESSO, with other potentials, PBEsol's 1/ε differed by a median 3%. Soft crystals differed more: KTaO₃'s permittivity was about 330 here and 2,500 there, and BaO's 109 and 75.", "A doped cell is one arrangement, and not an average over them. So the arrangement, and the cell's shape, can decide the sign of a change, and of a trend with the share.", "The learned potential slightly favours polar forms. Of the first 135 cells that were searched again from another seed, two ended lower, by 1 and 4 meV per formula unit. "], "static_permittivity_along_a_b_c": {"r²SCAN+rVV10": [14.8, 12.7, 13.1], "PBEsol": [15.9, 14.3, 14.2], "LDA": [14.7, 12.8, 14.9]}, "mean_static_permittivity": {"r²SCAN+rVV10": 13.6, "PBEsol": 14.8, "LDA": 14.2}, "principal_static_permittivities": {"r²SCAN+rVV10": [11.9, 13.5, 15.3], "PBEsol": [12.9, 14.9, 16.6], "LDA": [12.6, 14.4, 15.5]}, "optical_permittivity_along_a_b_c": {"PBEsol on the r²SCAN+rVV10 structure": [3.63, 3.64, 3.62], "PBEsol": [3.63, 3.65, 3.63], "LDA": [3.64, 3.66, 3.63]}, "along a (the most polarisable axis in PBEsol)": {"static_permittivity's_numerical_range": {"r²SCAN+rVV10": [14.4, 15.3], "PBEsol": [15.4, 16.4], "LDA": [14.4, 15.1]}, "permittivity_between_fields_of_±1_MV_per_cm": {"r²SCAN+rVV10": 14.8, "PBEsol": 15.9, "LDA": 14.7}, "polarisation_gained_in_each_field_uC_per_cm2": {"r²SCAN+rVV10": [1.2, 1.24], "PBEsol": [1.3, 1.34], "LDA": [1.21, 1.23]}, "energy_stored_in_each_field_J_per_cm3": {"r²SCAN+rVV10": [0.6, 0.62], "PBEsol": [0.65, 0.67], "LDA": [0.6, 0.62]}}, "soft_mode_along_a_b_c_per_cm": {"r²SCAN+rVV10": [100, 224, 258], "PBEsol": [168, 216, 309], "LDA": [185, 201, 101]}, "its_share_of_the_ions'_permittivity": {"r²SCAN+rVV10": [0.11, 0.14, 0.05], "PBEsol": [0.1, 0.12, 0.07], "LDA": [0.13, 0.1, 0.08]}, "the_cell's_lowest_and_highest_optical_vibration_per_cm": {"PBEsol": [74, 566]}, "gap_eV": {"r²SCAN+rVV10": 3.38, "PBEsol": 2.75, "LDA": 2.91, "HSE06": 4.36, "dielectric-dependent hybrid": 5.31}, "dielectric-dependent_hybrid's_share_of_exact_exchange": 0.275, "space_group": {"r²SCAN+rVV10": "P1, whose arrangement is itself polar", "PBEsol": "P1, whose arrangement is itself polar", "LDA": "P1, whose arrangement is itself polar"}, "a_b_c_A": {"r²SCAN+rVV10": [4.848, 4.638, 5.012], "PBEsol": [4.843, 4.647, 5.007], "LDA": [4.78, 4.61, 4.883]}, "angles_deg": {"r²SCAN+rVV10": [91.6, 91.7, 91.1], "PBEsol": [91.5, 91.5, 90.9], "LDA": [91.3, 91.6, 91.0]}, "volume_per_formula_unit_A3": {"r²SCAN+rVV10": 28.15, "PBEsol": 28.15, "LDA": 26.88}, "mean_polar_shift_of_Mg_along_a_b_c_A": {"r²SCAN+rVV10": [0.039, 0.081, -0.109], "PBEsol": [0.037, 0.082, -0.108], "LDA": [0.034, 0.062, -0.083]}, "polarisation_of_the_ions'_shifts_by_formal_charges_uC_per_cm2": {"r²SCAN+rVV10": 7.3, "PBEsol": 7.1, "LDA": 5.8}, "what_explains_them_in_r²SCAN+rVV10": {"by_element": {"Sr": {"mean_bond_A": 2.493, "shortest_bond_A": 2.261, "coordination": 5.6, "largest_shift_A": 0.34, "mean_PBEsol_born_charge_along_a_b_c_e": [2.41, 2.41, 2.39]}, "Mg": {"mean_bond_A": 2.061, "shortest_bond_A": 1.95, "coordination": 4.2, "largest_shift_A": 0.76, "mean_PBEsol_born_charge_along_a_b_c_e": [1.97, 1.97, 1.92]}, "O": {"largest_shift_A": 1.07, "mean_PBEsol_born_charge_along_a_b_c_e": [-2.19, -2.19, -2.15]}}, "framework's_bonds": {"ideal": 96, "lost": 11, "new": 0}, "valence_edge": {"over_the_mean_potential_at_the_oxygen_cores_eV": 121.54, "elements'_shares": {"O": 0.88, "Sr": 0.11}}, "conduction_edge": {"over_the_mean_potential_at_the_oxygen_cores_eV": 124.92, "elements'_shares": {"Sr": 0.42, "O": 0.35, "Mg": 0.23}}}, "changes": {"from": "rock-salt MgO, stress-free", "1000 over the mean static permittivity": {"r²SCAN+rVV10": -31.9, "PBEsol": -31.4, "LDA": -35.7, "methods_agree_on_the_sign": "yes"}, "the permittivity between fields of ±1 MV/cm along the most polarisable axis": {"r²SCAN+rVV10": 5.33, "PBEsol": 5.8, "LDA": 5.3, "methods_agree_on_the_sign": "yes"}, "the gap, in eV": {"r²SCAN+rVV10": -2.37, "PBEsol": -1.9, "LDA": -2.13, "HSE06": -2.3, "dielectric-dependent hybrid": -2.8, "methods_agree_on_the_sign": "yes"}}, "r²SCAN+rVV10_structure": {"cell_A": [[4.729, 4.523, 4.871], [4.874, 4.659, -5.151], [-4.821, 4.752, -5.007]], "fractional_positions": {"Sr": "0.2423 0.0135 0.7401; 0.9824 0.0088 0.9729; 0.0089 0.7305 0.7412; 0.0079 0.4823 0.5027; 0.2751 0.5047 0.2861; 0.7232 0.5035 0.7120; 0.4962 0.5020 0.9984; 0.7481 0.7343 0.0046", "Mg": "0.9718 0.2456 0.1992; 0.2720 0.2564 0.0735; 0.4829 0.2221 0.8360; 0.2361 0.8281 0.4476; 0.5003 0.0427 0.5207; 0.7761 0.9556 0.2633; 0.7851 0.2128 0.4514; 0.4693 0.8218 0.2469", "O": "0.9888 0.0038 0.4489; 0.9242 0.2491 0.6740; 0.0170 0.4587 0.0220; 0.5155 0.9914 0.0432; 0.2410 0.0504 0.2486; 0.4251 0.6469 0.4293; 0.9950 0.7703 0.2610; 0.2641 0.4104 0.8276; 0.3431 0.2311 0.5784; 0.5159 0.2338 0.2925; 0.7659 0.9458 0.7463; 0.4599 0.7780 0.7109; 0.2767 0.7579 0.0135; 0.8130 0.4151 0.2575; 0.7309 0.2360 0.9908; 0.7459 0.7565 0.4590"}}, "run_times": ["a search with the learned potential PET-MAD, 3 runs (16 to 32 atoms): 26 to 112 s each on 16 vCPUs (AMD EPYC, Intel Xeon).", "PBEsol relaxation in VASP, 4 runs (32 atoms): 271 to 506 s each on 32 vCPUs (AMD EPYC, Intel Xeon).", "PBEsol forces on displaced atoms in VASP, 14 runs (32 atoms): 799 to 1,460 s each on 32 vCPUs (AMD EPYC, Intel Xeon).", "r²SCAN+rVV10 relaxation in VASP (32 atoms): 1,265 s on 32 vCPUs (AMD EPYC).", "PBEsol permittivity and Born charges by perturbation theory in VASP, 2 runs (32 atoms): 622 to 1,462 s each on 32 vCPUs (AMD EPYC, Intel Xeon).", "r²SCAN+rVV10 forces on displaced atoms in VASP, 12 runs (32 atoms): 430 to 1,243 s each on 32 vCPUs (AMD EPYC, Intel Xeon).", "r²SCAN+rVV10 relaxation under constant forces in VASP, 2 runs (32 atoms): 876 to 1,279 s each on 32 vCPUs (AMD EPYC).", "PBEsol relaxation under constant forces in VASP, 2 runs (32 atoms): 287 to 415 s each on 32 vCPUs (AMD EPYC).", "LDA relaxation in VASP (32 atoms): 732 s on 32 vCPUs (AMD EPYC).", "LDA forces on displaced atoms in VASP, 5 runs (32 atoms): 163 to 1,286 s each on 32 vCPUs (AMD EPYC, Intel Xeon).", "LDA permittivity and Born charges by perturbation theory in VASP (32 atoms): 865 s on 32 vCPUs (AMD EPYC).", "LDA relaxation under constant forces in VASP, 2 runs (32 atoms): 280 to 308 s each on 32 vCPUs (AMD EPYC, Intel Xeon).", "a search with the learned potential PET-MAD, 8 runs (32 atoms): 179 to 282 s each on 32 vCPUs (AMD EPYC, Intel Xeon).", "r²SCAN+rVV10 levels on a fine mesh in VASP (32 atoms): 491 s on 32 vCPUs (AMD EPYC).", "PBEsol levels on a fine mesh in VASP, 2 runs (32 atoms): 185 to 232 s each on 32 vCPUs (Intel Xeon).", "LDA levels on a fine mesh in VASP (32 atoms): 229 s on 32 vCPUs (AMD EPYC).", "HSE06 single point in VASP, 3 runs (16 to 32 atoms): 140 to 1,539 s each on 32 vCPUs (AMD EPYC).", "dielectric-dependent hybrid single point in VASP (32 atoms): 1,235 s on 32 vCPUs (AMD EPYC).", "PBEsol relaxation in VASP, 4 runs (16 atoms): 27 to 211 s each on 16 vCPUs (AMD EPYC, Intel Xeon).", "PBEsol forces on displaced atoms in VASP, 2 runs (16 atoms): 86 to 356 s each on 16 vCPUs (AMD EPYC).", "r²SCAN+rVV10 relaxation in VASP, 2 runs (16 atoms): 439 to 925 s each on 16 vCPUs (AMD EPYC).", "PBEsol permittivity and Born charges by perturbation theory in VASP, 2 runs (16 atoms): 111 to 752 s each on 16 vCPUs (AMD EPYC, Intel Xeon).", "r²SCAN+rVV10 forces on displaced atoms in VASP, 2 runs (16 atoms): 383 to 888 s each on 16 vCPUs (AMD EPYC).", "LDA relaxation in VASP, 2 runs (16 atoms): 36 to 299 s each on 16 vCPUs (AMD EPYC, Intel Xeon).", "LDA forces on displaced atoms in VASP, 2 runs (16 atoms): 42 to 158 s each on 16 vCPUs (AMD EPYC, Intel Xeon).", "PBEsol levels on a fine mesh in VASP, 2 runs (16 atoms): 38 to 141 s each on 16 vCPUs (Intel Xeon)."]}